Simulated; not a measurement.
{"formula": "Pt2ScO6", "space_group": "P-31m", "property": "magnetic ground state among collinear orders", "method": {"name": "r²SCAN", "program": "dft", "known_error": "On oxides and halides that come out as metals without a U in our tests, it told rightly whether a magnet has a net moment or is an antiferromagnet in 25 of 44, and gave moments to 32 of 38 that have no magnetic order. Its competing phases and elements may have used any of our builds. Put on one zero, their energies agreed within 0.13 meV per atom in nine of ten, but about one magnetic run in fifty ended in another state."}, "notes": ["The moments are spins alone, and a site's is that within a sphere whose radius is about 0.4 of its atom's shortest bond.", "The values with spin–orbit coupling rest on a further run, with no atom moved and the spins started along c. All the others leave it out.", "Without a U, r²SCAN can turn an insulating oxide or halide with moments into a metal.", "r²SCAN can give a metal moments that are too large, or that the real one lacks, and can choose the wrong order."], "caution": "Some of these results are doubtful; see the notes after them.", "structure": {"cell": {"a": 5.151, "c": 4.454}, "sites": [["Pt", "2c", "1/3", "2/3", 0], ["Sc", "1b", 0, 0, 0.5], ["O", "6k", 0.3456, 0, 0.2375]], "relaxed_in": "r²SCAN", "starting_structure": "a calculated one from the Alexandria database"}, "values": {"magnetic_order": "ferromagnetic", "kind_of_order_is_decided_in_this_method": true, "net_moment_μB_per_formula_unit": 1.0, "magnetisation_T": 0.11, "site_moments_μB": {"Pt": 0.15, "O": 0.1}, "spin_polarisation_at_fermi_level_percent": -95, "whole_band_gap_of_the_insulating_spin_eV": 2.3, "with_spin_orbit": {"sizes_of_spin_moments_μB": {"Pt": 0.11}, "net_spin_moment_μB_per_formula_unit": 0.73}, "without_it_on_the_same_k_points": {"sizes_of_spin_moments_μB": {"Pt": 0.15}, "net_spin_moment_μB_per_formula_unit": 1.0}, "list_of_orders": [{"order": "parallel spins", "energy_meV_per_magnetic_atom": 0}, {"order": "no moments", "energy_meV_per_magnetic_atom": 19.9}]}, "ground_state": {"method": "r²SCAN", "program": "dft", "energy_above_hull_meV_per_atom": 93}, "notes_on_the_results": {"notes": ["By their coarse meshes of k-points, the list's energies can be several meV off.", "The polarisation is averaged over about 0.1 eV, and is negative since it favours the minority spin.", "This is the lowest state found from 14 collinear starts. The list's distances and energies, per Pt, are from rougher runs with fewer k-points, on the structure relaxed from parallel spins. With the full k-points, and relaxed only where that promised a gain, the best other state lies 19.8 meV per Pt higher.", "The Pt ions lie on a symmetry axis and, by a rough count from the net moment, may have their d level partly filled. Uniform strains that split it led to no clearly lower state, but no run started from a Jahn–Teller distortion that alternates from ion to ion. So r²SCAN could have missed a gap that needs such a distortion, or an order of the orbitals or charges.", "It is a half-metal, with its gap in the majority spin.", "Spin–orbit coupling takes the ground state's density of states at the Fermi level from 0.48 to 0.63 per eV per atom. So large a change may come from a sharp peak, and is then unreliable."]}}